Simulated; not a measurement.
{"formula": "Mn5PdPt4", "space_group": "Pmmm", "property": "electric field gradients and quadrupole couplings", "method": {"name": "r²SCAN", "program": "our DFT code", "known_error": "In our tests on 74 crystals, none a known magnet or with a U, 83 quadrupole couplings lay typically 10% from the measured ones, but small ones can be far off, and in four salts with nearly degenerate d orbitals Fe's Mössbauer splittings were mostly 1.6 to 3 times too large."}, "notes": ["The gradients are for atoms at rest. Vzz is the tensor's principal value of largest size. A coupling is the size of eQVzz/h, for the isotope's tabulated quadrupole moment Q (Stone, IAEA, INDC(NDS)-0833, 2021). A site's number counts its element's sites in the structure's order.", "Spin–orbit coupling is left out, which can move the gradients at and beside Pt. In our tests it moved some heavy elements' by next to nothing, and Bi's in Bi₂Se₃ by over half.", "The gradient at Pd is what is left of large parts that cancel. In our repeats of gradients over 0.3 × 10²¹ V/m² that passed our other checks, our DFT code's and VASP's sizes differed by over a quarter at 3 of 36 sites of Pd and 12 of 55 of Pt.", "The gradients are those of the magnetic state, whose order, uneven filling of the orbitals or slight distortion can give a site a gradient or an asymmetry that the structure's symmetry forbids. Where it makes a site's atoms differ, the largest is given. An NQR line leaves out the hyperfine field of that order, which would split it.", "The remaining notes are on the crystal's structure and ground state.", "r²SCAN can give a metal moments that are too large, or that the real one lacks, and can choose the wrong order.", "r²SCAN's large moments on Mn made several metals' volumes over 5% too large in our tests."], "caution": "Some of these results are doubtful; see the notes after them.", "values": {"sites": {"Mn1": {"Vzz_1e21_V_per_m2": -1.65, "asymmetry": 0.04, "Vzz_axis": "along b", "isotope": "55Mn", "quadrupole_coupling_size_MHz": 13.2, "highest_NQR_line_MHz": 3.95}, "Mn2": {"Vzz_1e21_V_per_m2": -1.62, "asymmetry": 0.03, "Vzz_axis": "along b", "isotope": "55Mn", "quadrupole_coupling_size_MHz": 13.0, "highest_NQR_line_MHz": 3.89}, "Mn3": {"Vzz_1e21_V_per_m2": -1.64, "asymmetry": 0.12, "Vzz_axis": "along b", "isotope": "55Mn", "quadrupole_coupling_size_MHz": 13.1, "highest_NQR_line_MHz": 3.91}, "Pd": {"Vzz_1e21_V_per_m2": 5.96, "asymmetry": 0.21, "isotope": "105Pd", "quadrupole_coupling_size_MHz": 95.1, "highest_NQR_line_MHz": 28.3}, "Pt1": {"Vzz_1e21_V_per_m2": null}, "Pt2": {"Vzz_1e21_V_per_m2": null}}}, "structure": {"cell": {"a": 2.835, "b": 3.652, "c": 14.189}, "sites": [["Mn", "1a", 0, 0, 0], ["Mn", "2q", 0, 0, 0.2], ["Mn", "2q", 0, 0, 0.3994], ["Pd", "1h", 0.5, 0.5, 0.5], ["Pt", "2t", 0.5, 0.5, 0.0999], ["Pt", "2t", 0.5, 0.5, 0.3005]], "relaxed_in": "r²SCAN", "starting_structure": "a calculated one from the Alexandria database"}, "ground_state": {"method": "r²SCAN", "program": "our DFT code", "energy_above_hull_meV_per_atom": 1, "magnetic_order": "antiferromagnetic"}, "notes_on_the_results": {"notes": ["In 10²¹ V/m², Vzz comes out as +12.9 (asymmetry 0.10) at Pt1 and +12.7 (asymmetry 0.06) at Pt2. That isn't given as a value, since this run lacks the harder PAW data that we use for that element.", "By Löwdin's projections, Mn1's d orbitals hold 5.47 electrons, and dxy + dx²−y² − (dxz + dyz)/2 − dz² is −0.02, with z along the axis of Vzz; Mn2's d orbitals hold 5.47 electrons, and dxy + dx²−y² − (dxz + dyz)/2 − dz² is −0.02, with z along the axis of Vzz; Mn3's d orbitals hold 5.46 electrons, and dxy + dx²−y² − (dxz + dyz)/2 − dz² is −0.02, with z along the axis of Vzz. These counts move charge from anions to cations, so they compare only between sites with like neighbours, and to about 0.03 electron. A positive imbalance makes Vzz more positive, but uneven p orbitals, which aren't counted, often outweigh it.", "At Pd, a coarser mesh of k-points may change the gradient by up to a quarter, or by 0.04 × 10²¹ V/m² where it is small.", "The remaining notes are on the crystal's structure and ground state.", "The crystal's relaxation began in space group P4/mmm with 10 atoms in the primitive cell, and didn't keep that symmetry.", "Against the structure on which the magnetic orders were first compared, the lowest one's relaxation strains the crystal by up to 14.3%."]}, "run_times": {"this_property": ["Our DFT code, r²SCAN single point with electric field gradients, 2 runs (20 atoms, spin-polarised): 69 s (308 k-points) and 2.4 min (720 k-points) on 16 vCPUs.", "Our DFT code, r²SCAN single point (20 atoms, 308 k-points, spin-polarised): 1.8 min on 16 vCPUs (AMD EPYC).", "Together these used 86 vCPU-minutes."]}}